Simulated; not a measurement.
{"formula": "C16H12N4O2S", "space_group": "P-1", "property": "band gap", "method": {"name": "HSE06, without phonons or spin–orbit coupling, but for the values that name the coupling", "program": "dft", "known_error": ""}, "notes": ["Coordinates of k are in the reciprocal axes of the conventional cell."], "structure": {"cell": {"a": 6.987, "b": 8.205, "c": 12.666, "alpha": 81.79, "beta": 76.62, "gamma": 84.22}, "sites": [["C", "2i", 0.0303, 0.0646, 0.1463], ["C", "2i", 0.044, 0.8689, 0.3431], ["C", "2i", 0.0358, 0.9711, 0.6561], ["C", "2i", 0.0477, 0.869, 0.7543], ["C", "2i", 0.1112, 0.9053, 0.1445], ["C", "2i", 0.1175, 0.801, 0.2433], ["C", "2i", 0.1338, 0.7082, 0.756], ["C", "2i", 0.1827, 0.5329, 0.3439], ["C", "2i", 0.2081, 0.567, 0.7635], ["C", "2i", 0.2495, 0.5703, 0.1396], ["C", "2i", 0.2825, 0.4036, 0.7747], ["C", "2i", 0.2912, 0.3147, 0.8767], ["C", "2i", 0.3512, 0.3156, 0.6817], ["C", "2i", 0.3616, 0.1498, 0.8873], ["C", "2i", 0.4298, 0.1463, 0.6917], ["C", "2i", 0.4313, 0.064, 0.798], ["H", "2i", 0.0233, 0.1419, 0.0702], ["H", "2i", 0.0477, 0.7935, 0.4201], ["H", "2i", 0.0301, 0.5178, 0.3888], ["H", "2i", 0.0945, 0.923, 0.5787], ["H", "2i", 0.1226, 0.5674, 0.1028], ["H", "2i", 0.1705, 0.8595, 0.0666], ["H", "2i", 0.2618, 0.5805, 0.3968], ["H", "2i", 0.2521, 0.413, 0.3247], ["H", "2i", 0.2438, 0.3767, 0.9494], ["H", "2i", 0.3118, 0.4448, 0.1557], ["H", "2i", 0.3603, 0.6409, 0.081], ["H", "2i", 0.3661, 0.0866, 0.9677], ["O", "2i", 0.4097, 0.1734, 0.2635], ["O", "2i", 0.4676, 0.8229, 0.9107], ["N", "2i", 0.1905, 0.6417, 0.242], ["N", "2i", 0.3486, 0.3781, 0.5786], ["N", "2i", 0.485, 0.0866, 0.5955], ["N", "2i", 0.4994, 0.1053, 0.1843], ["S", "2i", 0.4374, 0.2334, 0.5035]], "relaxed_in": "r²SCAN+rVV10", "starting_structure": "a measured one from the Crystallography Open Database"}, "values": {"band_gap_eV": 1.25, "gap_type": "direct", "valence_top_at": "zone-boundary point k = (0.5, 0.5, 0)", "conduction_bottom_at": "zone-boundary point k = (0.5, 0.5, 0)", "least_direct_gap_eV": 1.25, "band_gap_with_spin_orbit_eV": 1.25}, "ground_state": {"method": "r²SCAN+rVV10", "program": "dft", "energy_above_hull_meV_per_atom": 375, "band_gap_eV": 0.85, "magnetic_order": "none"}, "notes_on_the_results": {"notes": ["Spin–orbit coupling doesn't change the gap in r²SCAN on this structure, and so is taken not to change HSE06's."]}, "run_times": {"this_property": ["HSE06 single point with band energies (70 atoms, 18 k-points, bands at 6 k-points): 64 s on 32 vCPUs (Intel Xeon).", "r²SCAN single point, 2 runs (70 atoms): 5 s (18 k-points) and 35 s (72 k-points) on 16 vCPUs.", "r²SCAN single point with band energies, 3 runs (70 atoms, 36 k-points): from 10 s (bands at 15 k-points) to 85 s (bands at 45 k-points) on 16 vCPUs, summing to 2.5 min.", "r²SCAN+SOC single point with band energies (70 atoms, 24 k-points, with a search for the band edges over many further k-points): 56 s on 16 vCPUs (Intel Xeon).", "Together these used 1.7 vCPU-hours.", "Of these, the runs added for a study of the band edges with spin–orbit coupling (methods run: r²SCAN, r²SCAN+SOC) used 66 vCPU-minutes.", "A calculation may also rest on runs that weren't added for it."]}}